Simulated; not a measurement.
{"formula": "LaMn5Si3", "space_group": "Cmcm", "property": "electric field gradients and quadrupole couplings", "method": {"name": "r²SCAN", "program": "dft", "known_error": "In our tests on 74 crystals, none a known magnet or with a U, 83 quadrupole couplings lay typically 10% from the measured ones, but small ones can be far off, and in four salts with nearly degenerate d orbitals Fe's Mössbauer splittings were mostly 1.6 to 3 times too large."}, "notes": ["The gradients are for atoms at rest. Vzz is the tensor's principal value of largest size. A coupling is the size of eQVzz/h, for the isotope's tabulated quadrupole moment Q (Stone, IAEA, INDC(NDS)-0833, 2021). A site's number counts its element's sites in the structure's order.", "The gradients are those of the magnetic state, whose order, uneven filling of the orbitals or slight distortion can give a site a gradient or an asymmetry that the structure's symmetry forbids. Where it makes a site's atoms differ, the largest is given. An NQR line leaves out the hyperfine field of that order, which would split it.", "The remaining notes are on the crystal's structure and ground state.", "r²SCAN can give a metal moments that are too large, or that the real one lacks, and can choose the wrong order.", "r²SCAN's large moments on Mn made several metals' volumes over 5% too large in our tests."], "caution": "Some of these results are doubtful; see the notes after them.", "values": {"sites": {"La": {"Vzz_1e21_V_per_m2": 3.41, "asymmetry": 0.77, "isotope": "139La", "quadrupole_coupling_size_MHz": 17.0, "highest_NQR_line_MHz": 3.41}, "Mn1": {"Vzz_1e21_V_per_m2": 6.43, "asymmetry": 0.63, "Vzz_axis": "at 71° to its shortest bond (to Si)", "isotope": "55Mn", "quadrupole_coupling_size_MHz": 51.3, "highest_NQR_line_MHz": 14.4}, "Mn2": {"Vzz_1e21_V_per_m2": -5.03, "asymmetry": 0.19, "Vzz_axis": "along its bonds to Mn and Si", "isotope": "55Mn", "quadrupole_coupling_size_MHz": 40.1, "highest_NQR_line_MHz": 12.0}, "Mn3": {"Vzz_1e21_V_per_m2": -3.38, "asymmetry": 0.65, "Vzz_axis": "at 44° to its shortest bond (to Si)", "isotope": "55Mn", "quadrupole_coupling_size_MHz": 27.0, "highest_NQR_line_MHz": 7.57}, "Si1": {"Vzz_1e21_V_per_m2": 2.12, "asymmetry": 0.09}, "Si2": {"Vzz_1e21_V_per_m2": -1.01, "asymmetry": 0.62}}}, "structure": {"cell": {"a": 3.933, "b": 12.745, "c": 11.958}, "sites": [["La", "4c", 0, 0.1658, 0.25], ["Mn", "4a", 0, 0, 0], ["Mn", "8f", 0, 0.194, 0.5547], ["Mn", "8f", 0, 0.4432, 0.1459], ["Si", "4c", 0, 0.8712, 0.25], ["Si", "8f", 0, 0.3827, 0.5514]], "relaxed_in": "r²SCAN", "starting_structure": "a calculated one from the Alexandria database"}, "ground_state": {"method": "r²SCAN", "program": "dft", "energy_above_hull_meV_per_atom": 65, "magnetic_order": "antiferromagnetic"}, "notes_on_the_results": {"notes": ["By Löwdin's projections, Mn1's d orbitals hold 5.70 electrons, and dxy + dx²−y² − (dxz + dyz)/2 − dz² is +0.18, with z along the axis of Vzz; Mn2's d orbitals hold 5.71 electrons, and dxy + dx²−y² − (dxz + dyz)/2 − dz² is −0.20, with z along the axis of Vzz; Mn3's d orbitals hold 5.67 electrons, and dxy + dx²−y² − (dxz + dyz)/2 − dz² is −0.09, with z along the axis of Vzz. These counts move charge from anions to cations, so they compare only between sites with like neighbours, and to about 0.03 electron. A positive imbalance makes Vzz more positive, but uneven p orbitals, which aren't counted, often outweigh it.", "At La, Si1 and Si2, a coarser mesh of k-points may change the gradient by up to a quarter, or by 0.04 × 10²¹ V/m² where it is small.", "The remaining notes are on the crystal's structure and ground state.", "Against the structure on which the magnetic orders were first compared, the lowest one's relaxation strains the crystal by up to 2.2% and shifts atoms by up to 0.13 Å."]}, "run_times": {"this_property": ["r²SCAN single point with electric field gradients, 2 runs (36 atoms, spin-polarised): 1.9 min (96 k-points) and 2.4 min (162 k-points) on 16 vCPUs (Intel Xeon).", "r²SCAN single point (36 atoms, 162 k-points, spin-polarised): 3.0 min on 16 vCPUs (Intel Xeon).", "Together these used 1.9 vCPU-hours."]}}